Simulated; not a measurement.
{"formula": "Pt2Si", "space_group": "I4/mmm", "property": "lattice thermal conductivity", "of": {"temperature_K": 300}, "method": {"name": "the phonons' Boltzmann equation with three-phonon, four-phonon and isotope scattering but none by electrons, and wave-like tunnelling between branches, on forces from r²SCAN", "program": "The DFT code, phono3py 4.13 and FourPhonon 1.3, with our own scripts for the force constants", "known_error": "In our test on six metals, against the lattice's part in published calculations that have the electrons' scattering, three came within 15% and three were about 2 to 4 times too high, and four carbides and nitrides that we checked for their high values were 4 to 9 times too high."}, "notes": ["The conductivity is a mean over directions, for the perfect lattice as it is at 0 K, whether or not that survives to this temperature.", "The force constants were fitted to the forces in 88 randomly displaced supercells, without the long-range forces of Born charges, which need a gap.", "In r²SCAN the crystal has no gap, or one of under 0.1 eV. Heat that electrons carry, which is most of a good metal's, is left out, and so is their scattering of phonons. In our test, InAs, InSb and black phosphorus, whose calculated gaps are under 0.1 eV, came within 13% of their measured conductivities. Cu, TiC and θ-TaN came within 15% of the lattice's part in published calculations that have that scattering, but W was 4 times as high. Al was about 2 to 3.5 times as high as published even without it.", "The strongest bonds set the cubic forces' share, which says little of a loosely held atom.", "The carriers' medians are weighted by the heat that each mode carries, and that of the free path needn't be the product of the other two. These medians follow whichever modes still carry the heat, so more scattering can raise them.", "The carriers' speed along a direction is only its part that way, and the figures that name no direction are of the mean.", "Branches are counted from the lowest at each wavevector.", "The phonons' mesh has 6,358 wavevectors, and a listed mode's share of the heat is that of all its equivalent wavevectors together. The modes nearest Γ also stand for the longer waves that the mesh misses, so their shares, and those of the lowest frequencies, depend on the mesh. The four-phonon rates are sampled at random, so the lifetime and share of a mode that is scattered mostly that way can be far off.", "The grains' walls are taken to scatter every phonon.", "The heat capacity and the diffusivity too are the vibrations' alone.", "The supercells' electrons are smeared by 0.2 eV, which weakens any anomaly that comes from the Fermi surface.", "Wavevectors q are in the reciprocal axes of the conventional cell.", "The values leave out spin–orbit coupling."], "structure": {"cell": {"a": 3.945, "c": 5.952}, "sites": [["Pt", "4d", 0, 0.5, 0.25], ["Si", "2a", 0, 0, 0]], "relaxed_in": "r²SCAN", "starting_structure": "a measured one from the Crystallography Open Database"}, "values": {"conductivity_W_per_m_K": 18, "conductivity_by_axis_W_per_m_K": {"a": 23, "b": 23, "c": 8.4}, "isotopically_pure_conductivity_W_per_m_K": 19, "conductivity_in_100_nm_grains_W_per_m_K": 13, "lattice_thermal_diffusivity_mm2_per_s": 7.5, "isochoric_heat_capacity_MJ_per_m3_K": 2.46, "heat_carriers": {"median_free_path_nm": 33, "median_speed_km_per_s": 2.1, "median_lifetime_ps": 14, "percent_of_heat_capacity_that_carries_half_the_heat": 6.2}, "heat_carriers_along_the_best_direction": {"median_speed_km_per_s": 1.7, "median_lifetime_ps": 14, "percent_of_heat_capacity_that_carries_half_the_heat": 3.9}, "heat_carriers_along_the_worst_direction": {"median_speed_km_per_s": 1.4, "median_lifetime_ps": 10, "percent_of_heat_capacity_that_carries_half_the_heat": 3.7}, "frequency_below_which_heat_is_carried_cm-1": {"50%": 94, "90%": 142}, "percent_of_heat_by_frequency_cm-1": {"0 to 40": 11, "40 to 60": 10, "60 to 80": 15, "80 to 100": 20, "100 to 120": 21, "120 to 140": 12, "140 to 160": 7, "over 160": 4}, "percent_of_heat_by_branch": {"1": 10, "2": 26, "3": 36, "4": 15, "5": 9, "6": 3, "7 to 9": 1}, "modes_that_carry_the_most_heat": [{"branch": 3, "at": "q = (1/17, 0, 0)", "equivalent_wavevectors": 4, "frequency_cm-1": 23, "speed_km_per_s": 4.6, "lifetime_ps": 140, "percent_of_heat": 1.8}, {"branch": 3, "at": "q = (1/17, 0, 1/11)", "equivalent_wavevectors": 8, "frequency_cm-1": 31, "speed_km_per_s": 4.2, "lifetime_ps": 70, "percent_of_heat": 1.3}, {"branch": 3, "at": "q = (2/17, 1/17, 1/11)", "equivalent_wavevectors": 16, "frequency_cm-1": 59, "speed_km_per_s": 4.7, "lifetime_ps": 29, "percent_of_heat": 1.0}, {"branch": 3, "at": "q = (1/17, 1/17, 1/11)", "equivalent_wavevectors": 8, "frequency_cm-1": 42, "speed_km_per_s": 4.8, "lifetime_ps": 39, "percent_of_heat": 0.9}, {"branch": 3, "at": "q = (3/17, 1/17, 1/11)", "equivalent_wavevectors": 16, "frequency_cm-1": 77, "speed_km_per_s": 4.4, "lifetime_ps": 29, "percent_of_heat": 0.8}, {"branch": 3, "at": "q = (3/17, 2/17, 1/11)", "equivalent_wavevectors": 16, "frequency_cm-1": 91, "speed_km_per_s": 4.4, "lifetime_ps": 27, "percent_of_heat": 0.8}, {"branch": 3, "at": "q = (1/17, 1/17, 0)", "equivalent_wavevectors": 4, "frequency_cm-1": 38, "speed_km_per_s": 5.2, "lifetime_ps": 52, "percent_of_heat": 0.8}, {"branch": 3, "at": "q = (2/17, 1/17, 0)", "equivalent_wavevectors": 8, "frequency_cm-1": 57, "speed_km_per_s": 5.0, "lifetime_ps": 32, "percent_of_heat": 0.7}], "heat_capacity_weighted_anharmonic_linewidth_percent_of_frequency": 1.1, "cubic_forces_at_classical_thermal_displacements_percent_of_harmonic": 17, "four_phonon_percent_of_heat_carrying_phonons_scattering": 17, "tunnelling_percent_of_conductivity": 0}, "ground_state": {"method": "r²SCAN", "program": "dft", "energy_above_hull_meV_per_atom": 0, "magnetic_order": "none"}, "notes_on_the_results": {"notes": ["The conductivity would be 26% higher without four-phonon scattering, and 9% lower in the relaxation-time approximation.", "Our own correction for the longest sound waves, which phono3py's mesh samples poorly, gives 3% of the conductivity.", "A separate calculation of its harmonic spectrum, by frozen waves, found no imaginary mode at its own wavevectors."]}, "run_times": {"this_property": ["Drawing of randomly displaced supercells: 1 s on 4 vCPUs (Intel Xeon).", "r²SCAN single point, 90 runs: from 9 s (21 atoms, 60 k-points) to 80 s (30 atoms, 100 k-points) on 16 vCPUs, summing to 41 min.", "r²SCAN single point, 2 runs (18 atoms, 60 k-points): 26 to 28 s each on 4 vCPUs (AMD EPYC).", "phono3py and FourPhonon, phonon Boltzmann transport with three-phonon scattering and randomly sampled four-phonon processes, after a fit of force constants to given forces (3 atoms, 6,358 three-phonon q-points): 5.9 min on 16 vCPUs (Intel Xeon).", "Together these used 13 vCPU-hours."]}}